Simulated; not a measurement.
{"fragment": "cyclo[C(O)CH2CHCHCHCHCHCH]", "formula": "C8H8O", "face": "Cu(111)", "about": "Part of a network of reactions for the thermal atomic layer deposition of Cu on itself. The slab was cut from the crystal at rev-vdW-DF2's lattice (a = 3.608 Å), and is 6.2 Å thick, with its lowest 50% of atoms held. In rev-vdW-DF2's tests of this slab with Cl, CO and an adatom, a finer k-mesh than the energies' moved an energy of adsorption by up to 0.02 eV (1.4%), a wider cell (where the site was the same) by 0.03 eV (2.2%), and more held layers by 0.04 eV (3.0%), where the percentages are of those energies' mean size.", "method": "Plane-wave PAW DFT. rev-vdW-DF2 made the structures and vibrations, from starts that learned potentials proposed, and r²SCAN+rVV10, optB88-vdW and RPBE are single points on those structures. optB88-vdW is close kin to rev-vdW-DF2, so their agreement shows little, and RPBE has no dispersion, so it binds large fragments too weakly. A star marks what is adsorbed. Each fragment is alone in its cell on a clean face, where a film that grows is crowded and rough. Energies are electronic, with no zero-point energy unless they say so. The slab is Cu64, with its lowest 32 atoms held, in a cell of 0.90 nm² by 22.5 Å, with a dipole correction. Its k-mesh is 2×2 shifted for structures and 4×4 shifted for energies, which are extrapolated from a Gaussian smearing of 0.2 eV. Each energy had a search for lower electronic states. rev-vdW-DF2's also tested for a magnet, and the other methods have spin only where it found one. Free molecules and solids were relaxed in rev-vdW-DF2 too, in cells and meshes of their own, and each method has one cutoff for them and the slab. Atoms count as bonded within 1.22 times the sum of their covalent radii plus 0.1 Å, and hollows of different stacking aren't told apart. Wavenumbers are with the slab held still, so by the reduced mass the stretch of a bond to one of its atoms is too low, by up to about half where that atom is much the lighter.", "search": "The learned potential PET-MAD relaxed 112 starts, which were made by docking it at random sites. It then tried 96 changes to the lowest. Another learned potential relaxed 144 more starts. DFT relaxed 3 of the proposed structures.", "known_errors": ["Against 9 binding energies of H, O and small molecules on Ru, Rh and Ir, derived from measurements, the mean absolute error was 0.33 eV (29% of the mean size) in rev-vdW-DF2, 0.49 (43%) in r²SCAN+rVV10, 0.33 (29%) in optB88-vdW and 0.29 (25%) in RPBE. In rev-vdW-DF2, all of them were too strong. RPBE's error is mostly that of NH₃ and two alkanes, which it binds too weakly or not at all. In rev-vdW-DF2, 7 differences between them of over 0.2 eV (0.61 on average) were 25% off, and 100% had the right sign. So rev-vdW-DF2 missed our pass mark (0.2 eV and 25%, with differences under 50% off and 85% right in sign). Trends between faces are barely tested. No measured case had a halogen, a precursor or a large ligand, or was on Mo or a compound.", "A random 75 early fragments were searched again, about three times as hard and from another seed. In rev-vdW-DF2 that found a state over 0.1 eV lower (3% of a mean formation energy) in 6 of them, by at most 0.8 eV. The larger ones among them had had about 50 to 65 starts on PET-MAD, where later ones have 112."], "first_starts_that_became_something_else_on_PET-MAD": {"[O][C]1[CH2][CH][CH]2[CH][CH][CH][CH]12*": 1, "[O][C]1[CH][CH]2[CH][CH]2[CH][CH][CH2]1*": 1}, "adsorption_energy_eV": {"reaction": "cyclo[C(O)CH2CHCHCHCHCHCH](g) → cyclo[C(O)CH2CHCHCHCHCHCH]*", "rev-vdW-DF2": -1.17, "r²SCAN+rVV10": -1.91, "optB88-vdW": -1.12, "RPBE": 0.99, "range": "2.90 eV, 224% of their mean size (0.79 eV without RPBE)", "signs": "differ, but only by RPBE's"}, "formation_energy_eV": {"reaction": "H2O(g) + 8 CH4(g) → cyclo[C(O)CH2CHCHCHCHCHCH]* + 13 H2(g)", "rev-vdW-DF2": 9.35, "r²SCAN+rVV10": 9.96, "optB88-vdW": 9.24, "RPBE": 12.58, "range": "3.34 eV, 32% of their mean size (0.72 eV without RPBE)", "signs": "agree"}, "desorption": {"about": "Whole, by detailed balance with an ideal gas, assuming that every collision sticks with no barrier, on 15 sites a nm². It may react sooner. The adsorbate's atoms vibrate harmonically on a rigid slab, with imaginary modes and those under 50 cm⁻¹ raised to that, which understates the entropy of what is loosely bound.", "°C": [200, 300, 400], "rev-vdW-DF2_zero_point_change_on_adsorbing_eV": -0.05, "free_energy_of_adsorption_at_10_Pa_eV": {"rev-vdW-DF2": [0.22, 0.51, 0.8], "r²SCAN+rVV10": [-0.53, -0.23, 0.05], "optB88-vdW": [0.26, 0.56, 0.84]}, "log10_rate_constant_per_s": {"rev-vdW-DF2": [6.2, 8.3, 9.7], "r²SCAN+rVV10": [-1.7, 1.8, 4.2], "optB88-vdW": [6.7, 8.7, 10.1], "range": [8.4, 6.9, 5.9]}, "unbound_at_this_structure_or_too_weakly_bound_for_a_rate_in": ["RPBE"]}, "in_rev-vdW-DF2": {"bonded": "O to 2 Cu; C to 1 Cu (×4)", "bonds_to_the_slab_Å": {"O1–Cu(s)": [2.09, 2.2], "C2–Cu(s)": [2.36], "C3–Cu(s)": [2.28], "C9–Cu(s)": [2.21], "C13–Cu(s)": [2.13]}, "own_bonds_Å": {"O1–C2": 1.31, "C2–C3": 1.41, "C3–C5": 1.45, "C5–C7": 1.39, "C7–C9": 1.44, "C9–C11": 1.42, "C11–C13": 1.42, "C2–C15": 1.51, "C13–C15": 1.52}, "bader_charge_e": -0.8, "bader_charges_e": {"O1": -1.11, "C2": 0.63, "C3": -0.15, "C5": -0.07, "C7": -0.05, "C9": -0.12, "C11": -0.08, "C13": -0.12, "C15": 0.04}, "work_function_eV": {"clean": 5.02, "with_it": 4.05}, "d_band_centre_of_the_bonded_atoms_when_clean_eV": -2.44, "largest_move_of_a_slab_atom_Å": 0.16, "wavenumbers_cm-1": "55 84 89 127 178 191 204 225 269 293 326 438 462 496 541 608 671 707 746 771 796 823 829 867 899 902 936 971 1045 1126 1153 1225 1246 1263 1275 1301 1345 1402 1408 1420 1432 1444 1499 2848 2903 2922 2997 3009 3025 3032 3049", "poses_and_their_eV_above_it_on_the_structures_mesh": [["O to 2 Cu; C to 1 Cu (×4)", 0.0], ["O to 2 Cu; C to 1 Cu (×4)", 0.03], ["O to 2 Cu; C to 1 Cu (×4)", 0.08]], "structure_Å": "O1 0.00 0.00 1.73; C2 -0.14 1.23 2.18; C3 0.91 2.17 2.04; H4 1.90 1.68 1.95; C5 0.95 3.55 2.44; H6 1.94 3.89 2.76; C7 -0.04 4.52 2.54; H8 0.34 5.49 2.87; C9 -1.46 4.58 2.25; H10 -1.84 5.60 2.37; C11 -2.51 3.63 2.16; H12 -3.50 4.11 2.13; C13 -2.54 2.22 2.27; H14 -3.53 1.83 2.54; C15 -1.39 1.49 2.97; H16 -1.11 2.07 3.87; H17 -1.75 0.51 3.29; Cu(s) 1.19 -0.23 0.03; Cu(s) -1.39 -0.23 0.04; Cu(s) -0.07 2.09 -0.02; Cu(s) -1.43 4.33 0.06; Cu(s) -2.68 2.01 0.16"}, "run_times": ["a search for a fragment's poses with the learned potential PET-MAD (81 atoms): 878 s on 16 vCPUs (AMD EPYC).", "relaxations with a learned potential, and not DFT (81 atoms): 25 s on one shared H100.", "rev-vdW-DF2 relaxation of a slab, 4 runs (64 to 81 atoms): 33 to 504 s each on 16 vCPUs (AMD EPYC, Intel Xeon).", "rev-vdW-DF2 single point on a slab, with a search for lower electronic states, 3 runs (64 to 81 atoms): 61 to 339 s each on 16 vCPUs (AMD EPYC, Intel Xeon).", "r²SCAN+rVV10 single point on a slab, with a search for lower electronic states, 2 runs (64 to 81 atoms): 156 to 396 s each on 16 vCPUs (AMD EPYC).", "optB88-vdW single point on a slab, with a search for lower electronic states, 2 runs (64 to 81 atoms): 51 to 92 s each on 16 vCPUs (AMD EPYC).", "RPBE single point on a slab, with a search for lower electronic states, 2 runs (64 to 81 atoms): 42 to 60 s each on 16 vCPUs (AMD EPYC).", "rev-vdW-DF2 force constants of an adsorbate by finite differences in the DFT code, 3 runs (81 atoms): 436 to 1,093 s each on 16 vCPUs (AMD EPYC, Intel Xeon)."]}